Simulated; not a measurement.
{"material": "amorphous Hf₇₁Ta₂₉ oxide", "nominal_atomic_percent": {"Hf": 22.58, "O": 68.2, "Ta": 9.22}, "how_its_cells_were_made": "The learned potential PET-MAD-S 1.6 cooled 6 melts of about 101 atoms (starting temperature 4300 to 4500 K) at 94 to 99 K/ps, with its pressure corrected to DFT's, to 45% of their starting temperature, and then to 300 K in a few ps. VASP, in r²SCAN+rVV10 without spin, then relaxed each glass's atoms and volume at 0 K. Springs kept the hot anions from pairing. So fast a quench leaves more disorder than a real glass has, and the composition may really crystallise or unmix.", "cell": "Number 3 of 6. One cell's values scatter about the glass's.", "atoms_in_the_cell": {"Hf": 22, "O": 69, "Ta": 10}, "structure": {"method": "A learned potential's quench, last relaxed in r²SCAN+rVV10 by our DFT code.", "cubic_cell_side_angstrom": 10.79, "positions_angstrom": {"Hf": [[0.69, 4.48, 7.1], [5.59, 7.87, 5.09], [3.05, 3.88, 9.41], [5.06, 4.83, 3.64], [1.61, 7.79, 6.93], [4.47, 5.28, 6.81], [10.41, 3.41, 4.09], [10.58, 10.4, 10.08], [7.75, 8.51, 10.46], [7.32, 1.46, 4.05], [6.02, 2.69, 9.38], [8.47, 8.39, 3.27], [9.24, 1.6, 7.13], [4.9, 6.39, 0.71], [7.26, 0.69, 0.93], [8.26, 5.55, 5.36], [6.28, 0.18, 7.33], [2.08, 5.12, 1.79], [5.01, 9.67, 2.31], [2.1, 9.0, 1.32], [0.63, 7.03, 3.98], [3.82, 0.64, 9.98]], "O": [[3.17, 3.69, 3.14], [7.69, 8.35, 5.46], [0.85, 8.44, 10.55], [1.03, 6.17, 5.84], [0.56, 6.52, 8.34], [4.32, 9.6, 9.15], [6.95, 2.72, 0.45], [6.13, 0.51, 2.65], [4.23, 2.65, 10.5], [8.66, 4.34, 3.55], [6.3, 5.22, 1.74], [5.89, 0.74, 10.29], [6.8, 4.65, 9.69], [4.22, 6.3, 5.02], [4.94, 1.32, 8.15], [2.66, 4.63, 7.37], [10.49, 0.19, 8.06], [5.88, 6.78, 7.06], [3.91, 5.86, 2.39], [9.0, 1.99, 5.17], [10.5, 8.75, 3.37], [3.47, 7.19, 7.79], [0.45, 5.71, 0.32], [4.54, 3.69, 5.42], [2.21, 9.81, 6.94], [2.74, 1.21, 6.17], [8.63, 10.43, 10.71], [3.35, 5.48, 10.7], [6.56, 5.97, 4.43], [1.79, 10.64, 9.47], [5.91, 7.36, 9.96], [10.49, 8.57, 6.62], [7.07, 9.04, 8.41], [6.19, 0.89, 5.54], [3.39, 1.01, 3.87], [9.48, 4.03, 8.72], [0.64, 5.02, 3.22], [7.26, 4.47, 6.87], [5.23, 9.25, 6.66], [4.81, 4.1, 8.41], [0.15, 1.84, 3.01], [3.54, 10.54, 1.01], [1.4, 3.39, 5.2], [4.02, 8.12, 1.22], [1.67, 7.19, 2.22], [6.35, 3.19, 3.42], [0.7, 0.07, 4.95], [4.24, 9.3, 4.24], [8.33, 1.98, 2.27], [1.91, 9.94, 3.07], [0.38, 2.35, 7.23], [9.26, 4.13, 0.86], [8.63, 6.65, 7.19], [8.68, 7.91, 1.34], [1.96, 8.3, 5.01], [8.75, 10.49, 3.35], [1.55, 3.42, 0.72], [6.35, 8.33, 3.23], [10.38, 1.72, 10.28], [9.56, 8.71, 9.14], [8.38, 10.57, 6.76], [0.38, 10.42, 1.26], [8.68, 6.54, 9.85], [7.55, 1.81, 8.19], [9.84, 4.36, 5.88], [6.47, 9.47, 0.89], [2.56, 1.98, 8.76], [1.04, 4.09, 9.1], [9.38, 6.78, 4.2]], "Ta": [[10.57, 6.99, 9.96], [7.68, 3.81, 1.87], [10.71, 3.49, 10.55], [5.09, 8.16, 8.33], [3.08, 2.64, 4.74], [8.04, 5.18, 8.46], [10.75, 10.74, 3.16], [2.58, 10.26, 4.94], [1.55, 0.79, 7.71], [8.73, 8.67, 7.09]]}}, "density": {"method": "The volume that VASP's r²SCAN+rVV10 gave after the learned potential's quench.", "known_error": "It was 4% from the measured density (root mean square) in 45 oxide glasses and dense films.", "g_per_cm3": 9.04}, "thermal_conductivity": {"method": "Calculated by the harmonic theory of Allen and Feldman, in r²SCAN+rVV10 without spin, by our plane-wave PAW DFT code. That relaxed the cell's atoms again at its volume, to 0.003 eV/Å, and found its force constants by perturbation theory, at 500 eV and Γ. They were interpolated to 4×4×4 wavevectors, with the long-ranged forces of the Born charges. A mode's diffusivity sums its couplings to the others by the heat flux, and we gave that sum's delta function a Gaussian's standard deviation of 1.1 meV, which is four spacings of the lower half of the modes. The modes have Bose–Einstein statistics, and the structure is frozen at every temperature. Anharmonicity, the long free paths of sound waves, any electrons' heat and a film's interfaces are left out.", "known_error": "It usually reads low, and it failed its check on films. For about 55 bulk oxide glasses at room temperature, it gave a median 0.8 of the measured value, and 0.65 to 1.1 for eight in ten. About a quarter of those were measured as diffusivities, which we multiplied by our own heat capacities. For 19 oxide and nitride films the median was 0.8 too, but that range was 0.5 to 1.6, and it predicted the changes between one laboratory's films no better than assuming none. In–Zn and In–Ga–Zn oxides read 0.45 to 0.75, and no oxide of Hf or Zr could be checked. Other temperatures are nearly unchecked, and the cold values can be much lower still, as Si₃N₄'s was at 100 K.", "at_300_k_w_per_m_k": 0.836, "along_x_y_and_z_at_300_k_w_per_m_k": [0.851, 0.864, 0.793], "by_temperature_w_per_m_k": {"100 K": 0.414, "150 K": 0.569, "200 K": 0.686, "250 K": 0.773, "300 K": 0.836, "400 K": 0.917, "500 K": 0.962, "600 K": 0.99}}, "dielectric_response": {"method": "Perturbation theory in r²SCAN+rVV10 by our DFT code, on a shifted 2×2×2 mesh, with the ions' part from the harmonic modes at Γ. One soft mode can dominate that part in a cell.", "known_error": "These weren't themselves checked against measurements. In 356 oxide cells both constants were a median 2% above those of a method in VASP, whose static constant erred by about 25% against measured oxides. That one was 1.6 to 1.8 times too high for five of nine films with much La or Zr, and only 0.4 to 0.6 of the four highest measured constants, those of Nb₂O₅, SrTa₂O₆, LaLuO₃ and a bismuth borate.", "electronic_dielectric_constant": 4.46, "static_dielectric_constant": 19.6, "mean_born_charges_e": {"Hf": 5.2, "O": -2.51, "Ta": 5.85}}, "run_times": ["r²SCAN+rVV10 relaxation, perturbation theory with a field and Allen–Feldman sums in our DFT code (101 atoms): 668 s on 16 vCPUs (AMD EPYC)."]}